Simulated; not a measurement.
{"formula": "HfZrO4", "space_group": "P2_1", "property": "a calculation that gave no result", "of": {"calculation": "a search for hops in a learned potential", "settings": {"ion": "O", "by": "interstitial"}}, "method": {"name": "a search for hops in a learned potential, for the crystal as relaxed in r²SCAN", "program": "UPET 0.3.1, and the DFT code"}, "notes": ["The remaining notes are on the crystal's structure and ground state.", "The gap in r²SCAN is typically 20 to 30% too narrow, by our tests."], "structure": {"cell": {"a": 5.051, "b": 5.078, "c": 5.267, "beta": 90.03}, "sites": [["Hf", "2a", 0.2324, 0, 0.032], ["Zr", "2a", 0.2341, 0.5011, 0.4687], ["O", "2a", 0.0367, 0.2498, 0.7327], ["O", "2a", 0.0386, 0.7501, 0.7709], ["O", "2a", 0.428, 0.1387, 0.3662], ["O", "2a", 0.4338, 0.6433, 0.133]], "relaxed_in": "r²SCAN", "starting_structure": "an ordered model of a disordered alloy, made by putting other elements into a structure from the Materials Project or the Crystallography Open Database and relaxing it with the learned potential PET-OMat"}, "ground_state": {"method": "r²SCAN", "program": "dft", "energy_above_hull_meV_per_atom": 19, "magnetic_order": "none"}, "notes_on_the_results": {"notes": ["No barrier is given for interstitial O, since the search in the learned potential failed to reach the saddle of a hop that may decide the barrier, and a second search, in PET-OMat, gave no sound path either. So DFT had no sound path to calculate. The search ran in the learned potential PET-MAD, in a supercell of 48 atoms that repeats every 8.9 Å, with the crystal's lattice held. The interstitial and its saddles were then relaxed again in a cell of 288 atoms (14.6 Å), whose energies are given. The potential has no notion of charge. The interstitial can rest in several forms. Form A is a pair of O atoms 1.45 Å apart that share one O4 site. Form B, which is as low, is at (0.43, 0.49, 0.14), with 1 Hf at 2.07 Å, 1 Zr at 2.13 Å and 1 O at 1.46 Å. Form C, which is 0.11 eV higher, is at (0.51, 0.27, 0.39), with 2 Zr at 2.10 to 2.15 Å and 1 O at 1.46 Å. Form D, which is 0.64 eV higher, is at (0.81, 0.28, 0.28), with 1 Hf at 2.11 Å, 1 Zr at 2.11 Å and 1 O at 1.45 Å. Energies are counted from the interstitial's lowest form. The interstitial's lowest hops are one from form C to form C, in which 2 atoms move together, by 2.30 and 0.80 Å, with its saddle at 0.82 eV (1.25 in the smaller cell); one from form C to form D, in which 2 atoms move together, by 2.85 and 0.80 Å, at 1.50 eV in the smaller cell; one from form B to form C, in which 2 atoms move together, by 2.86 and 0.80 Å, at 1.81 eV in the smaller cell. A saddle that is given only for the smaller cell couldn't be followed into the larger. Of 40 candidate hops, 3 were followed to a saddle. As the potential relaxes them, without DFT, the hops that it followed to a saddle cross the crystal along b at 0.82 eV, which fails a check and may be far off. That figure doesn't count as a value. Halfway along, and roughly relaxed by the potential in the smaller cell, one hop whose saddle wasn't reached lies at 0.40 eV. The search broke down there, so that is no result. Its band had its highest image at 5.45 eV when given up, which is no result either. The search was then repeated with PET-OMat as the potential. As the potential relaxes them, without DFT, the hops that it followed to a saddle cross the crystal along b at 0.46 eV, which fails a check and may be far off. That figure doesn't count as a value. Halfway along, and roughly relaxed by the potential in the smaller cell, one hop whose saddle wasn't reached lies at 0.37 eV. The search broke down there, so that is no result. Its band had its highest image at 7.43 eV when given up, which is no result either. Every barrier, place, length and energy here, but the perfect crystal's, comes from structures that the learned potential relaxed and DFT didn't. Fixed settings of the search for hops, unless a run says otherwise: BFGS relaxes the defect's forms to 0.015 eV/Å or for 150 steps, whichever comes first. A band starts with 5 to 9 images between its ends, and has springs of 1 eV/Å² and the improved tangent. FIRE moves it to 0.3 eV/Å or for 25 steps, and then, with its top image climbing and looser limits for the others, to 0.04 eV/Å or for 80 steps. A band that passes a resting place is split there. A top image that hasn't settled is then moved on its own, by BFGS. A hop is given up if its ends relax to other places, if over 0.12 eV/Å is left on its top image, or if an atom jumps over 2.2 Å between images. In a larger cell BFGS relaxes each form and saddle to 0.01 eV/Å or for 110 steps, with a saddle kept from moving along its band. Any band still running 120 minutes into the search is stopped, and so is any relaxation at 180 minutes. Within one search, any second potential only recalculates the energies, with no atom moved, and its figures aren't given here.", "In hindsight, the atoms don't move in step in the hops whose moves are 2.30 and 0.80 Å; and 2.85 and 0.80 Å, though they're said to move together. At the top of each path, at least one of them has under a third of the fastest one's pace, for the length of its move."]}, "run_times": {"this_calculation": ["The learned potential PET-MAD, relaxations and nudged elastic bands for an interstitial's hops (49 atoms, at least 3 paths, minima and saddles relaxed again with 289 atoms): 50 min on 16 vCPUs (Intel Xeon).", "The learned potential PET-OMat, relaxations and nudged elastic bands for an interstitial's hops (49 atoms, at least 10 paths, minima and saddles relaxed again with 289 atoms): 36 min on 16 vCPUs (Intel Xeon).", "Together these used 23 vCPU-hours."]}}